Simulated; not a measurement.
{"formula": "RbMgAlS3", "space_group": "Cmcm", "property": "electric field gradients and quadrupole couplings", "method": {"name": "r²SCAN", "program": "dft", "known_error": "In our tests on 74 crystals, 83 quadrupole couplings of various elements lay typically 10% from the measured ones, and within 25% four times in five, though small ones can be far off."}, "notes": ["The gradients are for atoms at rest. Vzz is the tensor's principal value of largest size. A coupling is the size of eQVzz/h, for the isotope's tabulated quadrupole moment Q (Stone, IAEA, INDC(NDS)-0833, 2021). A site's number counts its element's sites in the structure's order.", "The remaining notes are on the crystal's structure and ground state.", "The gap in r²SCAN is typically 20 to 30% too narrow, by our tests."], "values": {"sites": {"Rb": {"Vzz_1e21_V_per_m2": 3.49, "asymmetry": 0.62, "isotope": "87Rb", "quadrupole_coupling_size_MHz": 11.3, "highest_NQR_line_MHz": 5.98}, "Mg": {"Vzz_1e21_V_per_m2": 1.45, "asymmetry": 0.1, "isotope": "25Mg", "quadrupole_coupling_size_MHz": 6.97, "highest_NQR_line_MHz": 2.09}, "Al": {"Vzz_1e21_V_per_m2": -2.83, "asymmetry": 0.29, "Vzz_axis": "along c", "isotope": "27Al", "quadrupole_coupling_size_MHz": 10.0, "highest_NQR_line_MHz": 2.96}, "S1": {"Vzz_1e21_V_per_m2": 5.6, "asymmetry": 0.24, "isotope": "33S", "quadrupole_coupling_size_MHz": 9.39, "highest_NQR_line_MHz": 4.74}, "S2": {"Vzz_1e21_V_per_m2": 4.82, "asymmetry": 0.02, "isotope": "33S", "quadrupole_coupling_size_MHz": 8.08, "highest_NQR_line_MHz": 4.04}}}, "structure": {"cell": {"a": 3.772, "b": 14.958, "c": 10.322}, "sites": [["Rb", "4c", 0, 0.2576, 0.25], ["Mg", "4a", 0, 0, 0], ["Al", "4c", 0, 0.5363, 0.25], ["S", "4c", 0, 0.9446, 0.25], ["S", "8f", 0, 0.389, 0.5661]], "relaxed_in": "r²SCAN", "starting_structure": "a calculated one from the Alexandria database"}, "ground_state": {"method": "r²SCAN", "program": "dft", "energy_above_hull_meV_per_atom": 45, "magnetic_order": "none"}, "notes_on_the_results": {"notes": ["By Löwdin's projections, Al's p orbital along the axis of Vzz holds 0.63 electrons, and the two across it 0.56 each on average. These counts move charge from anions to cations, so they compare only between sites with like neighbours, and to about 0.03 electron. In our tests an imbalance of under 0.2 electron followed the gradient poorly."]}, "run_times": {"this_property": ["r²SCAN single point with electric field gradients (12 atoms, 144 k-points): 17 s on 4 vCPUs (Intel Xeon).", "r²SCAN single point (12 atoms, 144 k-points): 24 s on 4 vCPUs (Intel Xeon).", "Together these used 2.7 vCPU-minutes."]}}